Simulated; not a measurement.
{"formula": "KBeInF4", "space_group": "P2_1/m", "property": "electric field gradients and quadrupole couplings", "method": {"name": "r²SCAN+rVV10", "program": "dft", "known_error": "In our tests on 74 crystals, 83 quadrupole couplings of various elements lay typically 10% from the measured ones, and within 25% four times in five, though small ones can be far off."}, "notes": ["The gradients are for atoms at rest. Vzz is the tensor's principal value of largest size. A coupling is the size of eQVzz/h, for the isotope's tabulated quadrupole moment Q (Stone, IAEA, INDC(NDS)-0833, 2021). A site's number counts its element's sites in the structure's order.", "Spin–orbit coupling is left out, which can move the gradients at and beside In. In our tests it moved some heavy elements' by next to nothing, and Bi's in Bi₂Se₃ by over half.", "The remaining notes are on the crystal's structure and ground state.", "The gap of a halide in r²SCAN+rVV10 is typically 25 to 35% too narrow, by our tests."], "caution": "Some of these results are doubtful; see the notes after them.", "values": {"sites": {"K": {"Vzz_1e21_V_per_m2": -2.31, "asymmetry": 0.54, "isotope": "39K", "quadrupole_coupling_size_MHz": 3.36, "highest_NQR_line_MHz": 1.76}, "Be": {"Vzz_1e21_V_per_m2": 0.22, "asymmetry": 0.81, "isotope": "9Be", "quadrupole_coupling_size_MHz": 0.275, "highest_NQR_line_MHz": 0.152}, "In": {"Vzz_1e21_V_per_m2": 8.25, "asymmetry": 0.3, "Vzz_axis": "at 90° to its shortest bond (to F)", "isotope": "115In", "quadrupole_coupling_size_MHz": 154, "highest_NQR_line_MHz": 25.5}, "F1": {"Vzz_1e21_V_per_m2": 4.7, "asymmetry": 0.28}, "F2": {"Vzz_1e21_V_per_m2": 5.5, "asymmetry": 0.22}, "F3": {"Vzz_1e21_V_per_m2": -4.04, "asymmetry": 0.97}}}, "structure": {"cell": {"a": 4.698, "b": 5.53, "c": 8.247, "beta": 97.66}, "sites": [["K", "2e", 0.1567, 0.25, 0.1084], ["Be", "2e", 0.4628, 0.25, 0.78], ["In", "2e", 0.8364, 0.25, 0.5058], ["F", "2e", 0.1368, 0.25, 0.7855], ["F", "2e", 0.6289, 0.25, 0.952], ["F", "4f", 0.4458, 0.5304, 0.3244]], "relaxed_in": "r²SCAN+rVV10", "starting_structure": "a calculated one from the Alexandria database"}, "ground_state": {"method": "r²SCAN+rVV10", "program": "dft", "energy_above_hull_meV_per_atom": 49, "magnetic_order": "none"}, "notes_on_the_results": {"notes": ["By Löwdin's projections, In's p orbital along the axis of Vzz holds 0.22 electrons, and the two across it 0.36 each on average. These counts move charge from anions to cations, so they compare only between sites with like neighbours, and to about 0.03 electron. In our tests an imbalance of under 0.2 electron followed the gradient poorly.", "Where the asymmetry is near 1, Vzz's sign and axis say little.", "The remaining notes are on the crystal's structure and ground state.", "The crystal's relaxation moved far from the starting structure.", "The crystal's strongest bonds, judged by their lengths, formed layers before its relaxation, and now form a three-dimensional network."]}, "run_times": {"this_property": ["r²SCAN+rVV10 single point with electric field gradients (14 atoms, 200 k-points): 9 s on 16 vCPUs (Intel Xeon).", "r²SCAN+rVV10 single point (14 atoms, 200 k-points): 14 s on 16 vCPUs (Intel Xeon).", "Together these used 6.1 vCPU-minutes."]}}